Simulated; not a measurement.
{"title": "Selective deposition: binding and first reactions of SiMe₃(NMe₂) [(dimethylamino)trimethylsilane] on aminated monoclinic HfO₂(001), with 3.8 bridging NH₂ and 3.8 bridging OH per nm²", "notation": "A star marks what is bound to the surface. Me is methyl and NMe₂ is dimethylamido.", "series": [{"series": "Selective deposition: SiMe₃(NMe₂) [(dimethylamino)trimethylsilane] on each surface", "what_changes": "the surface"}, {"series": "Selective deposition: each inhibitor on aminated monoclinic HfO₂(001), with 3.8 bridging NH₂ and 3.8 bridging OH per nm²", "what_changes": "the inhibitor"}], "method": {"slab": "The slab was cut from the bulk crystal, with 4 trilayers, of which the lowest is held. NH₃ was split on it, at places that were sought with the learned potential PET-MAD and ranked in r²SCAN+rVV10. Its back has the same ending, which is held too. For this record DFT relaxed all but the 40 held atoms of the slab's 128 (Hf₃₂N₈H₂₄O₆₄), in a periodic cell of 10.18 by 10.37 Å at 90° (1.06 nm²) that is 32.5 Å high.", "dft": "Plane-wave PAW DFT, with a cutoff of 540 eV (around which the plane waves fade out), the Γ point alone, Gaussian smearing of 0.01 eV and a dipole correction. Each gas is one molecule in a box, at the same cutoff. Structures were converged on r²SCAN+rVV10's own forces, to 0.03 eV/Å unless a doubt says otherwise, by our optimiser, in which a learned potential only chooses the next point. Each energy is then a single point with a search for lower electronic states, magnetic ones included. The values in HSE06-D3(BJ), optB88-vdW, rev-vdW-DF2 and ωB97M-V are such single points on r²SCAN+rVV10's structures, and not those methods' own minima or saddles.", "search_for_poses": "Poses of the whole molecule were proposed by the learned potential PET-MAD-S 1.6.0 and another learned potential, from 240 starts and by brief heating. DFT relaxed 6 of the lowest. The bound state is the lowest that stayed whole, of those and of the reactions' own starts, and a lower one may exist.", "search_for_reactions": "The sorts of reaction were chosen by rule, from the molecule's groups and the face's sites. Each was searched with the potential PET-MAD (PET-MAD-S 1.6, learned from r²SCAN without spin), with D3(BJ) added, from many docked starts at a few sites of each kind and from the lowest poses, by climbing from half-made bonds and by driving them. A second search with a learned potential proposed further paths. DFT followed the likeliest paths of the likeliest sorts, going by their tops and by how firmly their products are held. A product is its own path's, and a lower one may lie at another site. A saddle has a negative curvature in DFT, and was followed down on both sides. No barrier was searched for between the gas, the bound state and a path's own start. A lower path, or another reaction altogether, may exist.", "warnings": "The optimiser's points go through the program's interface for dynamics, which can warn of a trajectory's energy whenever the search jumps to an unrelated structure. A real change of electronic state at a given structure shows against its single point, and is then listed as a doubt.", "states": "All of these are r²SCAN+rVV10's, unless a key names another method. An atom's number is its place in the cell, and a bonded neighbour is any atom within about 1.3 times the sum of the covalent radii, which at a saddle can be a mere contact. Energies count from the surface before the step, with any arriving gas far away. An imaginary wavenumber is from DFT's curvature along a direction that the optimiser's model gave, so its size is a lower limit. A slab's gap and edges are those of the whole thin slab at its k-points, surface states and underside included, so they aren't the material's own. Where a molecule has no bound empty level, its LUMO is a state of its box. The dipole is the whole cell's, and is positive where its positive end is on top. Lists of vibrations hold the other atoms still, and so can give a smaller imaginary one. Positions are those of the molecule and the atoms that hold it, with the vacuum along +z."}, "known_errors": ["This method's transition states missed our check against measurements: r²SCAN+rVV10 put 18 of 19, mostly of small molecules on silicon and metals, lower against the gas than experiments do, and was off by 0.38 eV on average (76% of their mean size, or 3.7 decades in a rate at 250 °C), and rev-vdW-DF2 by 0.30 eV (59%). A second check judged r²SCAN+rVV10's mean errors by pass marks that we fixed beforehand. Its measurements are mostly of small molecules, and its desorptions mostly of weakly bound ones, near 200 K. The 55 free-energy barriers to desorption from metals were 22% off, mostly too high, which passes, but is no better than guessing one value for all (rev-vdW-DF2 was 30% off, mostly too low, and misses). Without Au and Ag r²SCAN+rVV10's error is 32%, which would miss. The 31 on bare oxides and graphite were 18% off, which passes (rev-vdW-DF2 was 29% off, and misses). The 20 prefactors of desorption were 1.5 decades off, mostly too high, which only just passes, but is no better than guessing one value for all. The 16 free-energy barriers to a first reaction on metals were 26% off, mostly too low, which misses (rev-vdW-DF2 was 26% off, mostly too low, and misses). The 14 free-energy barriers to a layer's decomposition on metals were 51% off, mostly too high, which misses, and is no better than guessing one value for all (rev-vdW-DF2 was 50% off, and misses). The worst was four times too high, in a perfect layer that left its fragments no free site, and 3 more layers gave no value. The 10 chances that a precursor reacts at a collision were 4.2 decades off, too high in 8, which misses, and is no better than guessing one value for all (rev-vdW-DF2 was 4.0 decades off, too high in 8, and misses). About half of those references are our estimates from the dose that saturates a face, whereas the calculation is for its best site. The 12 chances that H₂ or CH₄ reacts at a collision with a metal were 1.6 decades off, too high in 12, which passes (rev-vdW-DF2 was 1.0 decades off, too high in 10, and passes). The 43 full layers' densities were 27% off, which misses. On metals the outcome was right for 42 of 43 molecules that react on heating, and 18 of 27 that leave whole, which misses. Another 5 of its slowest cases hadn't ended. No rate was checked for a precursor of Mo, Ru or Hf, on a native oxide, or for any precursor on a layer.", "In r²SCAN+rVV10, 39 bound states moved by 0.02 eV on average (1% of the binding), and by 0.2 eV at most. The tops of 34 fastest reactions moved by 0.11 eV (11% of the barrier): four were lower by 0.1 to 0.5 eV, and three were higher, the worst by 0.8 and 1.2 eV. Once a slower reaction's top fell by 0.5 eV, which made it the fastest. Both searches share their potentials and their rules for sites, so they can miss the same path.", "Outside the rates, energies are electronic ones, extrapolated to no smearing, with no zero-point, thermal or entropy terms and no spin–orbit coupling. They hold for this slab and coverage, and the slab's size wasn't varied for this case.", "The face is one ideal slab, without steps, defects or impurities other than any that its description names, and it carries one such molecule in each cell.", "These are calculated steps on ideal slabs, and no forecast of whether or where a film grows, even where the methods agree. A rule that we built on such steps called 22 of 50 published cases of selective deposition rightly (44%), where always saying “no selectivity” gets 25.", "The nitrided HfO₂ slab isn't in its lowest form. The values here count from the slab as it was prepared, unless they say otherwise. We didn't test whether a state has taken a lower form."], "binding": {"value": {"quantity": "adsorption energy, which is negative where it binds. With its sign turned it's the barrier to desorption, if none lies in the way of adsorption", "eV": {"r²SCAN+rVV10": -0.72, "HSE06-D3(BJ)": -0.86, "optB88-vdW": -0.81, "rev-vdW-DF2": -0.6, "ωB97M-V": -0.77}, "agreement": "The slab's 5 methods with dispersion agree on the sign, and span 0.26 eV, or 36% of r²SCAN+rVV10's value."}, "relaxed_poses_above_the_lowest_in_r²SCAN+rVV10_eV": "0.00, 0.00, 0.01, 0.10, 0.10, 0.13. These are the relaxations' own energies, before any search for a lower magnetic state.", "held_by": "1 hydrogen bond between its N and the face's H", "shortest_distances_Å": {"its N to the face's H": 2.1}, "states": {"the surface alone": {"bonded_neighbours_Å": {"Hf103": "O113 1.98, O90 2.05, O93 2.06, O105 2.14, O85 2.20, N118 2.20", "H127": "N120 1.01"}, "bader_charges_e": {"Hf103": 2.66, "H127": 0.36}, "gap_eV": {"r²SCAN+rVV10": 4.27, "HSE06-D3(BJ)": 5.37}, "band_edges_from_the_vacuum_eV": {"r²SCAN+rVV10": {"highest_filled": -6.02, "lowest_empty": -1.75}, "HSE06-D3(BJ)": {"highest_filled": -6.7, "lowest_empty": -1.33}}, "dipole_e_Å": -0.01}, "the free molecule": {"bonded_neighbours_Å": {"Si129": "N143 1.73, C130 1.87, C134 1.87, C138 1.88", "H137": "C134 1.09", "N143": "C142 1.45, C144 1.45, Si129 1.73"}, "bader_charges_e": {"Si129": 3.02, "H137": 0.0, "N143": -1.51}, "homo_lumo_gap_eV": {"r²SCAN+rVV10": 4.76, "HSE06-D3(BJ)": 5.12}}, "the bound molecule": {"bonded_neighbours_Å": {"Hf103": "O113 1.98, O90 2.05, O93 2.06, O105 2.14, O85 2.20, N118 2.20", "H127": "N120 1.02", "Si129": "N143 1.75, C130 1.87, C134 1.87, C138 1.88", "H137": "C134 1.09", "N143": "C144 1.45, C142 1.45, Si129 1.75"}, "bader_charges_e": {"Hf103": 2.66, "H127": 0.41, "Si129": 3.01, "H137": 0.01, "N143": -1.5, "sum over the atoms from the gas": 0.02}, "gap_eV": {"r²SCAN+rVV10": 3.62, "HSE06-D3(BJ)": 4.69}, "dipole_e_Å": 0.12}}, "vibrations": {"method": "r²SCAN+rVV10, harmonic, with imaginary wavenumbers written as negative", "moving_atoms": "C5H16NSi", "zero_point_energy_less_the_reactants_eV": 0.03, "wavenumbers_per_cm": [3236, 3109, 3106, 3101, 3094, 3091, 3090, 3089, 3084, 3013, 3010, 3006, 3003, 2982, 2932, 2928, 1518, 1499, 1482, 1473, 1467, 1461, 1455, 1449, 1448, 1443, 1440, 1429, 1295, 1267, 1260, 1247, 1228, 1180, 1165, 1118, 1083, 990, 865, 858, 851, 828, 766, 751, 687, 684, 674, 669, 585, 378, 336, 329, 249, 243, 237, 212, 205, 192, 176, 173, 149, 140, 83, 78, 71, 56, 40, 24, 23]}, "positions_Å": "O85 -7.47 6.46 14.62; O90 -6.99 3.94 14.91; O93 -5.22 7.00 15.76; Hf103 -6.43 5.40 16.24; O105 -4.57 4.44 16.70; O113 -7.88 6.40 17.14; N118 -7.21 3.82 17.56; N120 -2.10 3.82 17.54; H127 -2.62 4.10 18.38; Si129 -3.94 5.77 20.76; C130 -2.39 6.80 20.69; H131 -1.93 6.71 19.70; H132 -2.64 7.86 20.84; H133 -1.66 6.53 21.45; C134 -5.19 6.47 19.56; H135 -5.51 7.46 19.90; H136 -6.10 5.87 19.44; H137 -4.71 6.59 18.59; C138 -4.66 5.79 22.49; H139 -5.58 5.20 22.54; H140 -4.91 6.81 22.80; H141 -3.96 5.39 23.22; C142 -2.35 3.51 20.85; N143 -3.52 4.14 20.27; C144 -4.59 3.18 20.06; H145 -1.52 4.21 20.92; H146 -2.03 2.67 20.23; H147 -2.55 3.11 21.86; H148 -5.47 3.67 19.64; H149 -4.88 2.66 20.98; H150 -4.26 2.41 19.34"}, "reactions": [{"sort": "exchange of its NMe₂ with the face's O–H", "equation": "O–H* + SiMe₃(NMe₂) → O–SiMe₃* + HNMe₂", "outcome": "All the structures that it had calculated, on any proposed path, were then linked to their near neighbours. The top that is given is the highest structure on the lowest such chain from the whole molecule to a product of this sort, perhaps at another site. That product is the one given on the surface. Any doubts or notes on a saddle or a path are the first search's. The by-product was then taken away and the rest relaxed by DFT, with no saddle for its leaving searched for.", "doubts": ["Its top is the highest structure on the lowest way through all that DFT's search calculated, and may be no true saddle."], "values": [{"quantity": "barrier, from the bound molecule to the approximate top", "eV": {"r²SCAN+rVV10": 1.15, "HSE06-D3(BJ)": 1.31, "optB88-vdW": 1.17, "rev-vdW-DF2": 1.19, "ωB97M-V": 1.12}, "agreement": "The slab's 5 methods with dispersion span 0.19 eV, or 17% of r²SCAN+rVV10's value."}, {"quantity": "energy of the approximate top, from the reactants apart", "eV": {"r²SCAN+rVV10": 0.43, "HSE06-D3(BJ)": 0.45, "optB88-vdW": 0.35, "rev-vdW-DF2": 0.59, "ωB97M-V": 0.35}, "agreement": "The slab's 5 methods with dispersion agree on the sign, and span 0.24 eV, or 56% of r²SCAN+rVV10's value."}, {"quantity": "reaction energy with all the products on the surface, from the reactants apart", "eV": {"r²SCAN+rVV10": -0.55, "HSE06-D3(BJ)": -0.68, "optB88-vdW": -0.63, "rev-vdW-DF2": -0.36, "ωB97M-V": -0.64}, "agreement": "The slab's 5 methods with dispersion agree on the sign, and span 0.32 eV, or 58% of r²SCAN+rVV10's value."}, {"quantity": "reaction energy with the by-product in the gas, from the reactants apart", "eV": {"r²SCAN+rVV10": -0.18, "HSE06-D3(BJ)": -0.29, "optB88-vdW": -0.22, "rev-vdW-DF2": -0.06, "ωB97M-V": -0.26}, "agreement": "The slab's 5 methods with dispersion agree on the sign, and span 0.23 eV, or 128% of r²SCAN+rVV10's value."}, {"quantity": "desorption energy of the by-product, which includes the surface's relaxation afterwards, with no barrier searched for", "eV": {"r²SCAN+rVV10": 0.37, "HSE06-D3(BJ)": 0.39, "optB88-vdW": 0.42, "rev-vdW-DF2": 0.3, "ωB97M-V": 0.38}, "agreement": "The slab's 5 methods with dispersion agree on the sign, and span 0.12 eV, or 32% of r²SCAN+rVV10's value."}], "notes": ["Where two minima follow each other on the path, the saddle between them wasn't located. They can differ in conformation or in bonding."], "states": [{"state": "the approximate top", "lengths_Å": {"H109–N143": 1.07, "Si129–O115": 2.31, "O105–H109": 1.65, "Si129–N143": 1.94}, "bonded_neighbours_Å": {"O105": "Hf97 2.01, Hf103 2.05", "H109": "N143 1.07", "O115": "Hf104 2.02, Hf98 2.08", "Si129": "C134 1.88, C130 1.89, C138 1.91, N143 1.94", "N143": "H109 1.07, C144 1.48, C142 1.48, Si129 1.94"}, "bader_charges_e": {"O105": -1.33, "H109": 0.52, "O115": -1.34, "Si129": 2.94, "N143": -1.33}, "gap_eV": {"r²SCAN+rVV10": 4.27, "HSE06-D3(BJ)": 5.14}, "dipole_e_Å": 0.52}, {"state": "the products together on the surface", "bonded_neighbours_Å": {"O105": "Hf97 1.97, Hf103 2.01", "H109": "N143 1.01", "O115": "Si129 1.68, Hf104 2.11, Hf98 2.23", "Si129": "O115 1.68, C134 1.87, C130 1.87, C138 1.88", "N143": "H109 1.01, C144 1.45, C142 1.45"}, "bader_charges_e": {"O105": -1.3, "H109": 0.34, "O115": -1.54, "Si129": 3.03, "N143": -1.04}, "gap_eV": {"r²SCAN+rVV10": 3.63, "HSE06-D3(BJ)": 4.77}, "dipole_e_Å": 0.05}, {"state": "the product without its by-product", "bonded_neighbours_Å": {"O105": "Hf97 1.97, Hf103 2.01", "O115": "Si129 1.68, Hf104 2.12, Hf98 2.23", "Si129": "O115 1.68, C130 1.87, C134 1.87, C138 1.88"}, "bader_charges_e": {"O105": -1.31, "O115": -1.54, "Si129": 3.03}, "gap_eV": {"r²SCAN+rVV10": 4.21, "HSE06-D3(BJ)": 5.28}, "dipole_e_Å": 0.18}], "vibrations_at_its_top": {"method": "r²SCAN+rVV10, harmonic, with imaginary wavenumbers written as negative", "moving_atoms": "C5H16NO2Si", "zero_point_energy_less_the_reactants_eV": 0.14, "wavenumbers_per_cm": [3146, 3144, 3135, 3135, 3107, 3106, 3094, 3090, 3081, 3073, 3050, 3023, 3020, 3009, 3004, 2626, 1575, 1525, 1504, 1496, 1488, 1481, 1468, 1462, 1457, 1453, 1443, 1440, 1413, 1358, 1282, 1271, 1262, 1239, 1129, 1102, 1074, 1027, 913, 863, 847, 838, 792, 754, 708, 684, 653, 622, 612, 545, 538, 492, 438, 402, 375, 368, 363, 341, 325, 321, 291, 282, 262, 256, 237, 221, 211, 180, 153, 151, 117, 87, 74, 40, -86]}, "positions_Å": {"the approximate top": "Hf97 6.70 2.83 15.98; Hf98 6.78 7.98 16.03; Hf103 3.85 5.33 16.23; Hf104 8.82 5.42 16.27; O105 5.57 4.33 16.72; O107 10.70 9.64 16.62; H109 6.15 4.98 18.12; H110 11.31 10.34 16.94; O115 7.50 6.53 17.33; Si129 7.77 6.23 19.60; C130 9.59 6.24 19.13; H131 9.89 6.82 18.25; H132 10.13 6.68 19.97; H133 9.99 5.22 19.02; C134 7.18 7.90 20.22; H135 8.05 8.53 20.40; H136 6.67 7.77 21.18; H137 6.51 8.45 19.56; C138 8.04 5.31 21.26; H139 7.16 5.26 21.91; H140 8.80 5.88 21.81; H141 8.44 4.30 21.14; C142 5.78 4.07 19.90; N143 6.14 5.29 19.14; C144 4.98 6.21 19.19; H145 6.62 3.38 19.97; H146 4.96 3.58 19.37; H147 5.46 4.33 20.91; H148 5.15 7.03 18.50; H149 4.84 6.60 20.19; H150 4.07 5.67 18.90", "the product without its by-product": "Hf97 6.70 2.84 15.97; Hf98 6.74 8.01 15.96; Hf103 3.87 5.32 16.24; Hf104 8.86 5.36 16.24; O105 5.58 4.33 16.63; O107 10.70 9.64 16.64; H110 11.31 10.35 16.95; O115 7.43 6.44 17.38; Si129 7.07 6.46 19.02; C130 8.64 6.84 19.96; H131 9.00 7.87 19.85; H132 8.49 6.65 21.02; H133 9.45 6.18 19.62; C134 5.69 7.67 19.36; H135 5.71 7.92 20.43; H136 4.73 7.17 19.19; H137 5.68 8.61 18.80; C138 6.36 4.89 19.78; H139 5.67 4.38 19.10; H140 5.79 5.21 20.65; H141 7.10 4.17 20.14"}}, {"sort": "scission of its Si–NMe₂ bond", "equation": "SiMe₃(NMe₂) → SiMe₃* + NMe₂*", "reacting_bonds": {"where_the_path's_search_began": "with the molecule's Si brought to an O atom bonded to two Hf, and its N to a Hf atom bonded to one N and five O, across the bond between those", "bonds_to_form": ["Si129–O115", "N143–Hf104"], "bonds_to_break": ["Si129–N143"], "bonds_free_to_break_or_stay": ["O115–Hf104"]}, "outcome": "Two saddles were found on the path.", "values": [{"quantity": "barrier, from the bound molecule to the highest saddle", "eV": {"r²SCAN+rVV10": 0.98, "HSE06-D3(BJ)": 1.02, "optB88-vdW": 1.1, "rev-vdW-DF2": 1.1, "ωB97M-V": 0.89}, "agreement": "The slab's 5 methods with dispersion span 0.21 eV, or 21% of r²SCAN+rVV10's value."}, {"quantity": "energy of the highest saddle, from the reactants apart", "eV": {"r²SCAN+rVV10": 0.25, "HSE06-D3(BJ)": 0.16, "optB88-vdW": 0.28, "rev-vdW-DF2": 0.49, "ωB97M-V": 0.12}, "agreement": "The slab's 5 methods with dispersion agree on the sign, and span 0.37 eV, or 148% of r²SCAN+rVV10's value."}, {"quantity": "reaction energy with all the products on the surface, from the reactants apart", "eV": {"r²SCAN+rVV10": 0.06, "HSE06-D3(BJ)": -0.06, "optB88-vdW": 0.17, "rev-vdW-DF2": 0.42, "ωB97M-V": -0.08}, "agreement": "The slab's 5 methods with dispersion disagree on the sign, and span 0.50 eV, about a value near zero."}], "states": [{"state": "saddle 1", "is": "a saddle", "energy_eV": 0.25, "lengths_Å": {"Si129–O115": 2.2, "N143–Hf104": 2.56, "Si129–N143": 1.93, "O115–Hf104": 2.03}, "angles_deg": {"N143–Si129–O115": 76, "Hf104–O115–Si129": 111, "Si129–N143–Hf104": 101, "O115–Hf104–N143": 67}, "imaginary_wavenumber_per_cm": 105, "bonded_neighbours_Å": {"Hf104": "O115 2.03, O96 2.08, O108 2.14, O92 2.14, O87 2.26, N120 2.19, N143 2.56", "O115": "Hf104 2.03, Hf98 2.10, Si129 2.20", "Si129": "C134 1.89, C138 1.91, C130 1.92, N143 1.93, O115 2.20", "N143": "C144 1.48, C142 1.49, Si129 1.93, Hf104 2.56"}, "bader_charges_e": {"Hf104": 2.68, "O115": -1.36, "Si129": 2.94, "N143": -1.37, "sum over the atoms from the gas": 0.03}, "gap_eV": {"r²SCAN+rVV10": 4.0, "HSE06-D3(BJ)": 5.01}, "dipole_e_Å": -0.01}, {"state": "the path's end", "is": "a minimum", "energy_eV": 0.06, "lengths_Å": {"Si129–O115": 1.69, "N143–Hf104": 2.16, "Si129–N143": 3.18, "O115–Hf104": 2.23}, "bonded_neighbours_Å": {"Hf104": "O96 2.08, O108 2.11, O115 2.23, O92 2.29, O87 2.33, N143 2.16, N120 2.19", "O115": "Si129 1.69, Hf104 2.23, Hf98 2.25", "Si129": "O115 1.69, C130 1.86, C138 1.87, C134 1.87", "N143": "C144 1.45, C142 1.45, Hf104 2.16"}, "bader_charges_e": {"Hf104": 2.69, "O115": -1.55, "Si129": 3.03, "N143": -1.22, "sum over the atoms from the gas": 0.2}, "gap_eV": {"r²SCAN+rVV10": 2.66, "HSE06-D3(BJ)": 3.64}, "dipole_e_Å": 0.08}]}, {"sort": "exchange of its NMe₂ with the face's N–H", "equation": "N–H* + SiMe₃(NMe₂) → N–SiMe₃* + HNMe₂", "reacting_bonds": {"where_the_path's_search_began": "at an NH₂ bonded to two Hf, with that group's own hydrogen", "bonds_to_form": ["H126–N143", "Si129–N117"], "bonds_to_break": ["N117–H126"], "bonds_free_to_break_or_stay": ["Si129–N143"]}, "outcome": "One saddle was found on the path. Another proposed path has a saddle 0.75 eV lower in r²SCAN+rVV10, but was passed over, as its product was poorer or its other stages higher or not found.", "values": [{"quantity": "barrier, from the bound molecule to the highest saddle", "eV": {"r²SCAN+rVV10": 1.54, "HSE06-D3(BJ)": 1.57, "optB88-vdW": 1.51, "rev-vdW-DF2": 1.49, "ωB97M-V": 1.57}, "agreement": "The slab's 5 methods with dispersion span 0.08 eV, or 5% of r²SCAN+rVV10's value."}, {"quantity": "energy of the highest saddle, from the reactants apart", "eV": {"r²SCAN+rVV10": 0.82, "HSE06-D3(BJ)": 0.72, "optB88-vdW": 0.69, "rev-vdW-DF2": 0.89, "ωB97M-V": 0.8}, "agreement": "The slab's 5 methods with dispersion agree on the sign, and span 0.20 eV, or 24% of r²SCAN+rVV10's value."}, {"quantity": "reaction energy with all the products on the surface, from the reactants apart", "eV": {"r²SCAN+rVV10": -0.67, "HSE06-D3(BJ)": -0.92, "optB88-vdW": -0.79, "rev-vdW-DF2": -0.52, "ωB97M-V": -0.76}, "agreement": "The slab's 5 methods with dispersion agree on the sign, and span 0.40 eV, or 60% of r²SCAN+rVV10's value."}, {"quantity": "reaction energy with the by-product in the gas, from the reactants apart", "eV": {"r²SCAN+rVV10": -0.28, "HSE06-D3(BJ)": -0.46, "optB88-vdW": -0.32, "rev-vdW-DF2": -0.2, "ωB97M-V": -0.34}, "agreement": "The slab's 5 methods with dispersion agree on the sign, and span 0.26 eV, or 93% of r²SCAN+rVV10's value."}, {"quantity": "desorption energy of the by-product, which includes the surface's relaxation afterwards, with no barrier searched for", "eV": {"r²SCAN+rVV10": 0.4, "HSE06-D3(BJ)": 0.46, "optB88-vdW": 0.47, "rev-vdW-DF2": 0.32, "ωB97M-V": 0.42}, "agreement": "The slab's 5 methods with dispersion agree on the sign, and span 0.15 eV, or 37% of r²SCAN+rVV10's value."}], "states": [{"state": "the saddle", "is": "a saddle", "energy_eV": 0.82, "lengths_Å": {"H126–N143": 1.04, "Si129–N117": 2.52, "N117–H126": 1.86, "Si129–N143": 1.89}, "angles_deg": {"N117–H126–N143": 129, "Si129–N143–H126": 97, "H126–N117–Si129": 60, "N143–Si129–N117": 72}, "imaginary_wavenumber_per_cm": 132, "bonded_neighbours_Å": {"N117": "H121 1.02, Hf101 2.11, Hf98 2.22", "H126": "N143 1.04", "Si129": "C134 1.87, C130 1.87, C138 1.90, N143 1.89", "N143": "H126 1.04, C144 1.48, C142 1.48, Si129 1.89"}, "bader_charges_e": {"N117": -1.52, "H126": 0.5, "Si129": 2.94, "N143": -1.35}, "gap_eV": {"r²SCAN+rVV10": 3.83, "HSE06-D3(BJ)": 4.71}, "dipole_e_Å": 0.46}, {"state": "the path's end", "is": "a minimum", "energy_eV": -0.67, "lengths_Å": {"H126–N143": 1.02, "Si129–N117": 1.76, "N117–H126": 3.93, "Si129–N143": 4.12}, "bonded_neighbours_Å": {"N117": "H121 1.02, Si129 1.76, Hf101 2.19, Hf98 2.28", "H126": "N143 1.02", "Si129": "N117 1.76, C138 1.86, C134 1.87, C130 1.88", "N143": "H126 1.02, C144 1.45, C142 1.45"}, "bader_charges_e": {"N117": -1.77, "H126": 0.38, "Si129": 3.01, "N143": -1.07}, "gap_eV": {"r²SCAN+rVV10": 3.22, "HSE06-D3(BJ)": 4.34}, "dipole_e_Å": -0.15}, {"state": "the surface after the step", "is": "a minimum", "lengths_Å": {"Si129–N117": 1.75}, "bonded_neighbours_Å": {"N117": "H121 1.02, Si129 1.75, Hf101 2.20, Hf98 2.30", "Si129": "N117 1.75, C138 1.87, C130 1.87, C134 1.87"}, "bader_charges_e": {"N117": -1.77, "Si129": 3.01}, "gap_eV": {"r²SCAN+rVV10": 4.19, "HSE06-D3(BJ)": 5.25}, "band_edges_from_the_vacuum_eV": {"r²SCAN+rVV10": {"highest_filled": -6.07, "lowest_empty": -1.88}, "HSE06-D3(BJ)": {"highest_filled": -6.72, "lowest_empty": -1.47}}, "dipole_e_Å": -0.08}]}], "rates": {"about": "Rates are by transition-state theory, from each named method's energies on r²SCAN+rVV10's structures, with a value for each temperature. The spread is the range of the methods' logarithms. rev-vdW-DF2 and optB88-vdW are close kin, so their agreement shows little. Gases are ideal, with their translation, rigid rotation, symmetry number and spin. Calculated vibrations are r²SCAN+rVV10's harmonic ones, of the whole molecule and of the surface's light atoms that it engages. A small imaginary one counts as real, and any under 50 cm⁻¹ is raised to that. Estimated vibrations come from a rule of ours, which turns a gas's rigid motions into soft vibrations and is fitted to calculated ones, so their prefactors are only typical ones. On 919 calculated states, most of them outside that fit, it misses the free energy's thermal part by 12% on average (about 13-fold in a rate at 280 °C), and by far more with bulky ligands, so it's shifted to match a like calculated state where there is one. Every site is taken to cover 0.2 nm², to match the calculated one, to ignore its neighbours and to trap each molecule that strikes it while it's empty. Desorption follows from that by detailed balance. “At once” marks a constant over kT/h, about 10¹³ s⁻¹, where this theory fails and no spread is given. A reaction's rate is how fast an unreacted site is converted for good, if that were its only reaction. A product can fall back until its by-product leaves, or until a further step uses it up, which is assumed to take a second. Only the time that a site spends unreacted is counted, so a rate can exceed that step's. The rate includes the wait for a molecule, so it can't exceed the collisions, and methods that all reach that limit may still differ on the barrier. Tunnelling, other conformers and a weakly bound molecule's free gliding are left out, so the spread isn't the whole error. These are single steps on an ideal face, and not rates of growth.", "celsius": [150, 250, 350, 450], "gas_pressure_Pa": 10, "log10_collisions_with_a_site_per_second": [4.4, 4.3, 4.3, 4.3], "the_whole_molecule": {"vibrations": "calculated", "entropy_of_adsorption_J_per_mol_K_at_250_C_and_1_bar": -178, "desorption": {"log10_prefactor_per_second_at_250_C": 17.4, "arrhenius_activation_energy_eV_at_250_C": {"r²SCAN+rVV10": 0.61, "rev-vdW-DF2": 0.49, "optB88-vdW": 0.7, "HSE06-D3(BJ)": 0.75, "ωB97M-V": 0.67}, "log10_rate_constant_per_second": {"r²SCAN+rVV10": [10.1, 11.5, 12.5, 13.1], "rev-vdW-DF2": [11.5, 12.7, "at once", "at once"], "optB88-vdW": [9.0, 10.6, 11.7, 12.5], "HSE06-D3(BJ)": [8.5, 10.2, 11.3, 12.2], "ωB97M-V": [9.5, 11.0, 12.0, 12.7], "spread": [3.0, 2.5, null, null]}}, "log10_share_of_sites_taken_if_it_did_not_react": {"r²SCAN+rVV10": [-5.7, -7.2, -8.2, -8.9], "rev-vdW-DF2": [-7.2, -8.4, -9.1, -9.7], "optB88-vdW": [-4.6, -6.3, -7.4, -8.2], "HSE06-D3(BJ)": [-4.1, -5.9, -7.1, -7.9], "ωB97M-V": [-5.1, -6.7, -7.7, -8.5], "spread": [3.1, 2.5, 2.0, 1.8]}}, "reactions": [{"equation": "O–H* + SiMe₃(NMe₂) → O–SiMe₃* + HNMe₂", "note": "An approximate top stands in for its transition state, so its rate is rough.", "vibrations": "calculated", "over_its_transition_state_from_the_bound_molecule": {"log10_prefactor_per_second_at_250_C": 9.5, "arrhenius_activation_energy_eV_at_250_C": {"r²SCAN+rVV10": 1.21, "rev-vdW-DF2": 1.25, "optB88-vdW": 1.22, "HSE06-D3(BJ)": 1.36, "ωB97M-V": 1.18}, "log10_rate_constant_per_second": {"r²SCAN+rVV10": [-4.8, -2.1, -0.2, 1.1], "rev-vdW-DF2": [-5.3, -2.5, -0.5, 0.8], "optB88-vdW": [-5.0, -2.2, -0.3, 1.0], "HSE06-D3(BJ)": [-6.7, -3.6, -1.5, 0.1], "ωB97M-V": [-4.5, -1.8, 0.0, 1.3], "spread": [2.2, 1.8, 1.5, 1.2]}}, "log10_reverse_rate_constant_per_second": {"r²SCAN+rVV10": [-2.4, -0.1, 1.4, 2.5], "rev-vdW-DF2": [-2.1, 0.1, 1.6, 2.7], "optB88-vdW": [-2.5, -0.2, 1.3, 2.4], "HSE06-D3(BJ)": [-4.1, -1.5, 0.2, 1.5], "ωB97M-V": [-2.5, -0.2, 1.3, 2.4], "spread": [2.0, 1.6, 1.4, 1.2]}, "desorption_of_its_by_product": {"log10_rate_constant_per_second": {"r²SCAN+rVV10": [12.7, "at once", "at once", "at once"], "rev-vdW-DF2": ["at once", "at once", "at once", "at once"], "optB88-vdW": [12.1, 12.8, "at once", "at once"], "HSE06-D3(BJ)": [12.4, "at once", "at once", "at once"], "ωB97M-V": [12.5, "at once", "at once", "at once"]}}, "log10_chance_that_a_colliding_molecule_reacts_before_it_leaves": {"r²SCAN+rVV10": [-14.9, -13.6, -12.7, -12.0], "rev-vdW-DF2": [-16.9, -15.2, -14.0, -13.1], "optB88-vdW": [-14.0, -12.9, -12.1, -11.5], "HSE06-D3(BJ)": [-15.1, -13.8, -12.8, -12.1], "ωB97M-V": [-13.9, -12.8, -12.0, -11.4], "spread": [3.0, 2.4, 2.0, 1.7]}, "log10_rate_per_site_per_second_if_it_were_the_only_reaction": {"r²SCAN+rVV10": [-10.6, -9.3, -8.4, -7.7], "rev-vdW-DF2": [-12.5, -10.8, -9.7, -8.8], "optB88-vdW": [-9.7, -8.5, -7.8, -7.2], "HSE06-D3(BJ)": [-10.7, -9.4, -8.5, -7.8], "ωB97M-V": [-9.6, -8.5, -7.7, -7.1], "spread": [2.9, 2.3, 2.0, 1.7]}}, {"equation": "SiMe₃(NMe₂) → SiMe₃* + NMe₂*", "note": "By r²SCAN+rVV10 at 150 °C its product mostly falls back, so its rate rests on the assumed further step, and would be higher if that is quicker.", "vibrations": "calculated and estimated", "over_its_transition_state_from_the_bound_molecule": {"log10_prefactor_per_second_at_250_C": 10.9, "log10_rate_constant_per_second": {"r²SCAN+rVV10": [-0.9, 1.4, 2.9, 4.0], "rev-vdW-DF2": [-2.3, 0.2, 1.9, 3.1], "optB88-vdW": [-2.3, 0.2, 1.9, 3.1], "HSE06-D3(BJ)": [-1.4, 0.9, 2.5, 3.7], "ωB97M-V": [0.1, 2.1, 3.5, 4.5], "spread": [2.4, 1.9, 1.6, 1.4]}}, "log10_rate_per_site_per_second_if_it_were_the_only_reaction": {"r²SCAN+rVV10": [-16.8, -16.6, -16.4, -16.3], "rev-vdW-DF2": [-21.1, -20.1, -19.3, -18.8], "optB88-vdW": [-18.2, -17.7, -17.4, -17.1], "HSE06-D3(BJ)": [-15.4, -15.4, -15.4, -15.4], "ωB97M-V": [-15.2, -15.3, -15.3, -15.3], "spread": [5.9, 4.8, 4.0, 3.5]}}, {"equation": "N–H* + SiMe₃(NMe₂) → N–SiMe₃* + HNMe₂", "vibrations": "calculated", "over_its_transition_state_from_the_bound_molecule": {"log10_prefactor_per_second_at_250_C": 10.9, "log10_rate_constant_per_second": {"r²SCAN+rVV10": [-7.6, -4.1, -1.7, 0.0], "rev-vdW-DF2": [-7.0, -3.6, -1.3, 0.4], "optB88-vdW": [-7.3, -3.8, -1.4, 0.3], "HSE06-D3(BJ)": [-8.0, -4.4, -2.0, -0.2], "ωB97M-V": [-8.0, -4.4, -1.9, -0.2], "spread": [1.0, 0.8, 0.7, 0.6]}}, "log10_rate_per_site_per_second_if_it_were_the_only_reaction": {"r²SCAN+rVV10": [-13.4, -11.3, -9.9, -8.8], "rev-vdW-DF2": [-14.2, -11.9, -10.4, -9.3], "optB88-vdW": [-11.9, -10.1, -8.9, -8.0], "HSE06-D3(BJ)": [-12.1, -10.3, -9.0, -8.1], "ωB97M-V": [-13.1, -11.1, -9.7, -8.7], "spread": [2.3, 1.8, 1.5, 1.3]}}]}, "run_times": ["placing of the adsorbate's starts, by geometry alone: 5 s on 4 vCPUs (Intel Xeon).", "relaxations with a learned potential, and not DFT, 2 runs (150 atoms): 2 to 51 s each on one shared H100.", "anneals by molecular dynamics, and relaxations with a learned potential, and not DFT, 4 runs (140 to 150 atoms): 23 to 71 s each on one shared H100.", "search for poses with the learned potential PET-MAD-S 1.6.0 and D3 (150 atoms): 1,803 s on 16 vCPUs (AMD EPYC).", "r²SCAN+rVV10 relaxation, with the learned potential PET-MAD choosing the steps, 19 runs (128 to 150 atoms): 45 to 311 s each on 16 vCPUs (AMD EPYC, Intel Xeon).", "r²SCAN+rVV10 single point, with a search for lower electronic states, 29 runs (128 to 150 atoms): 106 to 381 s each on 16 vCPUs (AMD EPYC, Intel Xeon).", "r²SCAN+rVV10 relaxation of a molecule in the DFT code, with the learned potential PET-MAD choosing the steps, 3 runs (10 to 22 atoms): 32 to 67 s each on 8 vCPUs (AMD EPYC, Intel Xeon).", "r²SCAN+rVV10 single point of a molecule in the DFT code, with a search for lower electronic states, 3 runs (10 to 22 atoms): 26 to 51 s each on 8 vCPUs (AMD EPYC, Intel Xeon).", "search for the step's paths with the learned potential PET-MAD and D3(BJ), 3 runs (150 atoms): 3,341 to 8,492 s each on 16 vCPUs (AMD EPYC).", "first guesses at the step's saddles with the learned potential PET-MAD and D3(BJ), 3 runs (150 atoms): 358 to 721 s each on 16 vCPUs (AMD EPYC, Intel Xeon).", "searches for saddles and their ends with a learned potential, and not DFT, 9 runs (150 atoms): 16 to 568 s each on one shared H100.", "turning groups about their bonds, with no energies, 3 runs: 3 to 4 s each on 4 vCPUs (AMD EPYC, Intel Xeon).", "checks of the proposed structures with the learned potential PET-MAD and D3(BJ), 3 runs (150 atoms): 185 to 529 s each on 8 vCPUs (AMD EPYC).", "r²SCAN+rVV10 search for saddles and their ends in the DFT code, with the learned potential PET-MAD choosing the steps, 3 runs (150 atoms): 1,301 to 11,456 s each on 32 vCPUs (Intel Xeon).", "rev-vdW-DF2 single point of a molecule in the DFT code, with a search for lower electronic states, 3 runs (10 to 22 atoms): 16 to 30 s each on 8 vCPUs (AMD EPYC, Intel Xeon).", "optB88-vdW single point of a molecule in the DFT code, with a search for lower electronic states, 3 runs (10 to 22 atoms): 16 to 29 s each on 8 vCPUs (AMD EPYC, Intel Xeon).", "HSE06-D3(BJ) single point of a molecule in the DFT code, with a search for lower electronic states (22 atoms): 11 s on one H200.", "ωB97M-V single point of a molecule in the DFT code, with a search for lower electronic states (22 atoms): 17 s on one H200.", "rev-vdW-DF2 single point, with a search for lower electronic states, 5 runs (128 to 150 atoms): 59 to 259 s each on 16 vCPUs (AMD EPYC, Intel Xeon).", "optB88-vdW single point, with a search for lower electronic states, 5 runs (128 to 150 atoms): 67 to 172 s each on 16 vCPUs (AMD EPYC, Intel Xeon).", "HSE06-D3(BJ) single point, with a search for lower electronic states, 5 runs (128 to 150 atoms): 474 to 718 s each on 16 vCPUs (AMD EPYC, Intel Xeon).", "ωB97M-V single point, with a search for lower electronic states, 5 runs (128 to 150 atoms): 1,420 to 1,765 s each on 16 vCPUs (AMD EPYC).", "rev-vdW-DF2 single points on 4 structures in the DFT code, with a search for lower electronic states, 2 runs (150 atoms): 289 to 349 s each on 16 vCPUs (AMD EPYC, Intel Xeon).", "optB88-vdW single points on 4 structures in the DFT code, with a search for lower electronic states, 2 runs (150 atoms): 349 to 551 s each on 16 vCPUs (Intel Xeon).", "HSE06-D3(BJ) single points on 4 structures in the DFT code, with a search for lower electronic states, 2 runs (150 atoms): 1,747 to 1,961 s each on 16 vCPUs (AMD EPYC).", "ωB97M-V single points on 4 structures in the DFT code, with a search for lower electronic states, 2 runs (150 atoms): 6,877 to 10,547 s each on 16 vCPUs (AMD EPYC, Intel Xeon).", "HSE06-D3(BJ) single point of a molecule in the DFT code, with a search for lower electronic states, 2 runs (10 atoms): 20 to 34 s each on 8 vCPUs (AMD EPYC, Intel Xeon).", "ωB97M-V single point of a molecule in the DFT code, with a search for lower electronic states, 2 runs (10 atoms): 52 to 211 s each on 8 vCPUs (AMD EPYC, Intel Xeon).", "r²SCAN+rVV10 search for saddles and their ends in the DFT code, with the learned potential PET-MAD choosing the steps (150 atoms): 1,597 s on 16 vCPUs (AMD EPYC).", "rev-vdW-DF2 single points on 5 structures in the DFT code, with a search for lower electronic states (150 atoms): 924 s on 16 vCPUs (Intel Xeon).", "optB88-vdW single points on 5 structures in the DFT code, with a search for lower electronic states (150 atoms): 916 s on 16 vCPUs (Intel Xeon).", "HSE06-D3(BJ) single points on 5 structures in the DFT code, with a search for lower electronic states (150 atoms): 4,812 s on 16 vCPUs (Intel Xeon).", "ωB97M-V single points on 5 structures in the DFT code, with a search for lower electronic states (150 atoms): 8,306 s on 16 vCPUs (AMD EPYC).", "r²SCAN+rVV10 force constants by finite differences in the DFT code, 19 runs (128 to 150 atoms): 197 to 3,775 s each on 16 vCPUs (AMD EPYC, Intel Xeon).", "r²SCAN+rVV10 force constants by finite differences in the DFT code, 3 runs (10 to 22 atoms): 318 to 930 s each on 8 vCPUs (AMD EPYC, Intel Xeon)."]}